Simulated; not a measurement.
{"material": "amorphous Ti₅₉La₄₁ oxide", "family": "optical oxide films and glasses", "design": {"base": "Ti", "second": "La", "second_percent": 41, "third": null, "third_percent": 0, "fourth": null, "fourth_percent": 0}, "nominal_atomic_percent": {"La": 14.67, "O": 64.22, "Ti": 21.11}, "method": "One cell of this glass, which learned potentials quenched from the melt and DFT then relaxed. One cell's values scatter about the glass's. Springs kept the hot anions from pairing. So fast a quench leaves more disorder than a real glass has, and the composition may really crystallise or unmix. VASP then calculated the cells in r²SCAN+rVV10 at one k-point, without spin. A learned potential proposes how the ions follow a strain or a field, and directions in which it slides are pinned. That can leave one cell's modulus a fifth too high. The moduli are Voigt's averages, an upper bound. Neighbours are counted within 1.32 times the cation's usual distance to its three nearest anions, and their means are over the cations. The mean bond length averages each kind of bond's median. The formation energy is from the elements' crystals and molecules, with no correction. The electrons' responses are plain r²SCAN's. The spectrum is of independent electrons on a finer mesh, with the empty bands raised by HSE06's shift. Tauc's line is fitted where α is 30,000 to 200,000 per cm, and no gap is given where it ends well below the cells' lowest transitions. The index is at 633 nm, from ε∞ in a finite field, with that spectrum's dispersion.", "check_against_measurements": {"summary": "Against measurements on dense films and bulk glasses of oxides and oxynitrides, this method's mean error, and its root-mean-square error in a change, were: density 1% low and 5% (45 cases); Young's modulus 18% low and 21% (29 cases); index 1% high and 3% (34 cases); dielectric constant κ 3% low and 37% (76 cases); Tauc gap 13% low and 23% (31 cases, and 1 with no value). Over amorphous materials of all sorts, they were 1% high and 2% for 50 bond lengths, and 1% high and 13% for 53 coordination numbers. No formation energy or thermal conductivity was compared.", "properties": {"density": {"bar": "met", "least_change_taken_as_resolved": "12%"}, "Young's modulus": {"bar": "missed, with an error in a change of 21% (23% among films), against a bar of 11% and 64% for predicting no change", "least_change_taken_as_resolved": "26%"}, "refractive index": {"bar": "missed, with an error in a change of 4.1% among films, against a bar of 3.5% and 19% for predicting no change", "least_change_taken_as_resolved": "7%"}, "dielectric constant κ": {"bar": "missed, with an error in a change of 37% (45% among films), against a bar of 15% and 90% for predicting no change", "least_change_taken_as_resolved": "57%"}, "Tauc gap": {"bar": "missed, with an error in a change of 23%, against a bar of 9% and 39% for predicting no change", "least_change_taken_as_resolved": "26%"}, "mean bond length": {"bar": "missed, with an error in a change of 2.7% among films, against a bar of 2% and 22% for predicting no change", "least_change_taken_as_resolved": "4%"}, "mean coordination number": {"bar": "missed, with an error in a change of 13% (15% among films), against a bar of 10% and 69% for predicting no change", "least_change_taken_as_resolved": "17%"}}}, "known_limit": "In the comparison with measurements, five of nine films with much La or Zr had a calculated κ of 1.6 to 1.8 times the measured one, though two of LaLuO₃ had a third too little. So a rise in κ that comes from adding either may not be real.", "atoms_in_the_cell": {"La": 14, "O": 63, "Ti": 21}, "density_g_per_cm3": 4.936, "youngs_modulus_gpa": 95.033, "mean_coordination": 6.229, "mean_bond_length_angstrom": 2.194, "formation_energy_ev_per_atom": -3.566, "static_dielectric_constant": 23.573, "refractive_index": 2.173, "tauc_gap_ev": 4.516, "bulk_modulus_gpa": 96.667, "shear_modulus_gpa": 35.562, "electronic_dielectric_constant": 4.519, "hse06_gap_between_levels_at_gamma_ev": 4.466, "failures": [], "structure_from_the_learned_potential": {"cubic_cell_side_angstrom": 11.014, "positions_angstrom": {"La": [[1.292, 3.361, 9.852], [5.178, 2.634, 10.124], [6.924, 7.366, 8.761], [6.301, 0.204, 6.776], [10.498, 5.122, 7.073], [1.673, 6.273, 2.442], [0.379, 0.597, 6.351], [3.508, 5.921, 8.085], [4.137, 8.906, 0.377], [6.223, 4.562, 5.833], [5.728, 8.716, 4.284], [6.445, 1.567, 2.968], [7.936, 8.165, 1.205], [9.956, 1.756, 1.508]], "O": [[8.226, 3.309, 1.822], [7.276, 10.152, 2.757], [0.634, 5.67, 9.337], [3.931, 2.749, 1.127], [2.838, 6.865, 0.568], [5.818, 3.923, 3.331], [3.664, 8.712, 3.047], [10.294, 9.935, 7.784], [7.549, 3.537, 9.844], [1.42, 8.903, 1.752], [5.934, 4.744, 0.599], [10.103, 10.42, 2.091], [2.518, 7.766, 7.188], [4.96, 9.235, 6.593], [6.481, 9.36, 10.592], [1.083, 7.937, 4.117], [9.015, 8.345, 3.31], [8.822, 1.242, 7.038], [8.217, 3.717, 7.07], [3.998, 1.873, 3.322], [6.8, 1.012, 0.628], [2.586, 10.081, 5.286], [8.89, 1.171, 3.908], [3.098, 1.757, 9.273], [0.77, 10.111, 10.403], [9.149, 9.852, 10.649], [9.042, 1.159, 9.882], [9.847, 4.647, 0.215], [7.856, 5.771, 2.167], [7.773, 9.829, 5.307], [1.174, 1.954, 0.859], [10.329, 6.107, 3.275], [2.07, 3.902, 2.985], [10.407, 7.566, 0.464], [9.266, 6.48, 8.566], [10.552, 2.812, 5.693], [3.485, 4.552, 10.116], [3.265, 0.127, 0.41], [2.036, 10.754, 7.644], [3.554, 9.675, 9.16], [5.16, 10.999, 4.412], [2.022, 3.868, 7.559], [10.584, 3.379, 3.058], [6.095, 6.41, 4.291], [3.869, 4.019, 5.185], [4.868, 6.882, 9.986], [7.744, 9.309, 7.786], [6.511, 0.899, 8.996], [10.269, 9.802, 5.086], [4.075, 1.206, 6.45], [10.193, 3.396, 8.702], [9.517, 7.384, 6.01], [5.64, 6.26, 7.276], [4.768, 3.583, 7.666], [2.157, 0.244, 3.093], [2.025, 2.084, 5.264], [6.838, 2.132, 5.327], [7.974, 6.357, 10.685], [0.934, 5.073, 5.16], [4.039, 5.433, 2.321], [5.754, 7.447, 1.787], [0.521, 1.105, 8.993], [8.479, 4.262, 4.617]], "Ti": [[7.842, 4.629, 0.353], [8.649, 2.43, 5.61], [9.062, 9.139, 6.569], [4.247, 5.705, 0.245], [10.11, 6.182, 10.167], [3.909, 3.751, 3.292], [10.29, 7.627, 4.33], [7.379, 10.99, 10.331], [0.9, 3.482, 4.465], [8.856, 10.303, 3.709], [2.337, 0.135, 9.435], [10.969, 9.294, 0.83], [5.997, 5.759, 2.62], [9.149, 4.605, 3.034], [2.128, 9.422, 3.503], [10.292, 10.792, 9.387], [3.362, 2.962, 6.704], [3.24, 9.344, 7.217], [2.768, 1.411, 1.588], [3.488, 0.678, 4.75], [8.64, 2.629, 8.599]]}}, "structure_relaxed_by_dft": {"cubic_cell_side_angstrom": 11.002, "positions_angstrom": {"La": [[1.282, 3.352, 9.817], [5.173, 2.634, 10.113], [6.895, 7.365, 8.755], [6.297, 0.208, 6.759], [10.465, 5.115, 7.071], [1.716, 6.288, 2.515], [0.38, 0.591, 6.335], [3.486, 5.9, 8.072], [4.12, 8.868, 0.389], [6.212, 4.552, 5.813], [5.749, 8.697, 4.264], [6.44, 1.548, 2.96], [7.942, 8.179, 1.2], [9.934, 1.737, 1.491]], "O": [[8.231, 3.303, 1.808], [7.277, 10.162, 2.748], [0.64, 5.664, 9.31], [3.917, 2.793, 1.164], [2.813, 6.841, 0.583], [5.825, 3.918, 3.307], [3.642, 8.653, 3.091], [10.287, 9.922, 7.778], [7.536, 3.533, 9.838], [1.459, 8.9, 1.739], [5.931, 4.754, 0.586], [10.108, 10.383, 2.109], [2.506, 7.747, 7.159], [4.957, 9.227, 6.593], [6.461, 9.357, 10.583], [1.053, 7.946, 4.121], [8.956, 8.321, 3.338], [8.803, 1.242, 7.026], [8.194, 3.707, 7.058], [3.996, 1.858, 3.309], [6.764, 1.037, 0.612], [2.561, 10.079, 5.291], [8.882, 1.168, 3.893], [3.099, 1.742, 9.268], [0.773, 10.106, 10.395], [9.137, 9.854, 10.657], [9.026, 1.158, 9.873], [9.85, 4.634, 0.19], [7.855, 5.759, 2.152], [7.765, 9.833, 5.312], [1.167, 1.941, 0.853], [10.32, 6.102, 3.242], [2.076, 3.928, 3.005], [10.414, 7.56, 0.467], [9.256, 6.477, 8.552], [10.543, 2.795, 5.674], [3.458, 4.533, 10.102], [3.294, 0.139, 0.423], [2.042, 10.74, 7.639], [3.537, 9.639, 9.159], [5.153, 10.975, 4.401], [2.019, 3.864, 7.534], [10.585, 3.368, 3.042], [6.104, 6.401, 4.285], [3.878, 4.011, 5.159], [4.841, 6.87, 9.988], [7.737, 9.307, 7.794], [6.512, 0.92, 8.977], [10.251, 9.795, 5.088], [4.07, 1.205, 6.431], [10.168, 3.374, 8.686], [9.474, 7.367, 6.004], [5.63, 6.248, 7.285], [4.769, 3.576, 7.655], [2.171, 0.244, 3.09], [2.02, 2.075, 5.246], [6.828, 2.127, 5.306], [7.981, 6.358, 10.671], [0.901, 5.09, 5.154], [4.054, 5.437, 2.309], [5.763, 7.479, 1.825], [0.516, 1.105, 8.979], [8.487, 4.261, 4.617]], "Ti": [[7.84, 4.63, 0.346], [8.632, 2.43, 5.6], [9.051, 9.13, 6.571], [4.219, 5.678, 0.246], [10.11, 6.178, 10.155], [3.927, 3.733, 3.228], [10.252, 7.598, 4.328], [7.355, 10.984, 10.32], [0.897, 3.484, 4.468], [8.852, 10.295, 3.715], [2.331, 0.125, 9.424], [10.98, 9.278, 0.837], [6.008, 5.766, 2.607], [9.154, 4.592, 3.023], [2.116, 9.41, 3.512], [10.278, 10.785, 9.383], [3.372, 2.968, 6.673], [3.238, 9.324, 7.217], [2.765, 1.408, 1.591], [3.485, 0.667, 4.737], [8.606, 2.621, 8.582]]}}, "run_times": ["melt and quench on the learned potential PET-MAD-S 1.6 (with VASP's single points, to correct its pressure), 6 runs (98 to 103 atoms): 8,671 to 10,478 s each on 4 vCPUs (AMD EPYC).", "r²SCAN+rVV10 relaxation in VASP, 6 runs (98 to 103 atoms): 688 to 1,503 s each on 16 vCPUs (AMD EPYC, Intel Xeon).", "r²SCAN response to a field in VASP, 4 runs (98 to 103 atoms): 2,038 to 6,709 s each on 16 vCPUs (AMD EPYC).", "r²SCAN+rVV10 force constants in VASP, 4 runs (98 to 103 atoms): 1,049 to 1,714 s each on 16 vCPUs (AMD EPYC).", "r²SCAN+rVV10 elastic constants in VASP, 6 runs (98 to 103 atoms): 1,555 to 5,284 s each on 16 vCPUs (AMD EPYC, Intel Xeon).", "HSE06 levels in VASP, 4 runs (98 to 103 atoms): 459 to 934 s each on 16 vCPUs (AMD EPYC).", "r²SCAN optical spectrum in VASP, 4 runs (98 to 103 atoms): 831 to 1,784 s each on 16 vCPUs (AMD EPYC, Intel Xeon)."]}